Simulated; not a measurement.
{"formula": "Ba4MgSi2N6", "space_group": "Fddd", "property": "point defect", "of": {"defect": "Mg on Ba's site", "site": ["Ba", "16g", 0.125, 0.125, 0.2938]}, "method": {"name": "HSE06 supercell at one k-point, with the atoms held where r²SCAN left them after a search in PBEsol, and corrected for its size", "program": "VASP 6.6.1, with our DFT code for the band gap and the permittivities, and pydefect 0.10.1 for the correction", "known_error": "This sort of defect wasn't checked systematically, but donors' levels deeper than 0.1 eV were 0.3 eV from measured ones on average, and anion vacancies' 0.5 eV."}, "notes": ["An electron that might trap itself beside it wasn't sought. Only the nearest neighbours are listed, so longer bonds may be left out.", "The remaining notes are on the crystal's structure and ground state.", "The gap in r²SCAN is typically 20 to 30% too narrow, by our tests."], "caution": "Some of these results are doubtful; see the notes after them.", "structure": {"origin_choice": 2, "cell": {"a": 7.89, "b": 11.363, "c": 20.414}, "sites": [["Ba", "16g", 0.125, 0.125, 0.2938], ["Ba", "16g", 0.125, 0.125, 0.4749], ["Mg", "8a", 0.125, 0.125, 0.125], ["Si", "16e", 0.4671, 0.125, 0.125], ["N", "16f", 0.125, 0.5099, 0.125], ["N", "32h", 0.0855, 0.3705, 0.4431]], "relaxed_in": "r²SCAN", "starting_structure": "a calculated one from the Materials Project"}, "values": {"host_band_gap_eV": 2.56, "stable_charges": [0], "further_charges_may_be_stable": true, "transition_levels": []}, "ground_state": {"method": "r²SCAN", "program": "our DFT code", "energy_above_hull_meV_per_atom": 0, "magnetic_order": "none"}, "notes_on_the_results": {"notes": ["Charges from +2 to −2 were calculated, in a supercell of 78 atoms whose images lie 11.4 Å apart. There, at one mean-value k-point, away from Γ, VASP relaxed 17 defect structures with PBEsol, and then, with r²SCAN, the best at each charge that the defect held. A relaxation stops, often at its first step in the second functional, once it is predicted to gain under 4 meV more in the first or 8 meV in the second, and that gain is counted. One that runs out of steps may have up to 50 meV left. The size correction (after Kumagai and Oba) uses a static permittivity of 19 to 26 by axis. Of two sites it is on the one that is lowest at a charge of 0, by 0.68 eV in PBEsol. Its other charges were started only there, and on another site its levels may differ.", "VASP then ran HSE06 on two of the defect's structures and on the perfect cell, with the atoms held. Those are the states that were stable in r²SCAN or might become so, and the hybrid hasn't tested any other charge. The valence-band top is the perfect cell's highest level, moved by r²SCAN's step from its k-point to the true top, and the gap of 2.6 eV is HSE06's by our DFT code.", "The study in r²SCAN has these doubts. At a charge of +1 no opposite charge draws the hole, and the perfect crystal may trap one about as deeply, as it did in about half of our other such cases. So that charge's energy and levels aren't settled. Whether a charge more positive than 0 is stable isn't known, since that turns on an energy that this method can't give. The hybrid ran only on its structures, so a level beside a charge of +1 isn't settled here either.", "The defect is neutral at every Fermi level, with no level found in the gap. No positive state was found to be stable in the gap (though the crossing (+1/0) lies only 0.01 eV inside the valence band). No negative state was found to be stable in the gap.", "Counting from the valence-band top, the study from r²SCAN's energies, in the same gap, has (+1/0) at 0.11 eV. That study's energy at a charge of +1 isn't plain r²SCAN's, whose self-interaction tends to spread a carrier. The trapped hole's energy is taken from its orbital, as calculated in the same structure without that carrier. Not all of that study's levels are settled.", "At a charge of 0, it has 4 N at 2.12 to 2.27 Å, where Ba had 6 N at 2.64 to 3.00 Å (of which 2 N are now 3.69 Å away), and lies 0.7 Å off the site, and 2 N atoms have moved 0.8 Å towards the defect's site.", "HSE06 often makes so wide a gap too narrow, by a few tenths of an eV or, in the widest, by over 2 eV, so levels may lie further from one edge or both than is given, and one just inside the true gap may be missed."]}, "run_times": {"this_property": ["Our DFT code, r²SCAN single point (26 atoms, 24 k-points): 19 s on 4 vCPUs (AMD EPYC).", "Our DFT code, HSE06 single point with band energies (26 atoms, 24 k-points, bands at 3 k-points): 3.1 min on 16 vCPUs (AMD EPYC).", "Our DFT code, r²SCAN single point with band energies (26 atoms, 63 k-points, bands at 4 k-points): 8 s on 16 vCPUs (AMD EPYC).", "Our DFT code, r²SCAN DFPT Γ-point phonons, permittivity and Born charges with their ground state (26 atoms, 45 k-points, further k-points of its own for the field's response): 74 s on 16 vCPUs (AMD EPYC).", "pydefect, finite-size charge corrections, 21 runs: 2 to 8 s each on 4 vCPUs, summing to 59 s.", "Its runs, timed or not, include those on the perfect crystal, and the semilocal search for the defect's structures."]}}